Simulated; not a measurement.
{"formula": "Lu4Zr3O12", "space_group": "P1", "property": "Seebeck coefficient against doping and temperature", "of": {"carriers": "electrons"}, "method": {"name": "Boltzmann equation at a constant relaxation time, on r²SCAN's bands with spin–orbit coupling", "program": "The DFT code and BoltzTraP2 26.3.1", "known_error": "In our only tests with gaps over 1 eV in r²SCAN, on three oxides and TiCoSb, whose gaps reach 2.2 eV, it fell short of all 14 measured coefficients, typically by a third."}, "notes": ["BoltzTraP2 interpolated the bands from 119 k-points that symmetry leaves distinct, and misses further points near the edges by about 3 meV.", "Each mass is that of one parabolic band with as many electrons and the same conductivity or Seebeck coefficient.", "The values without an axis are for grains of all orientations side by side. In so low a symmetry the axes are the conductivity's principal ones, which are found anew at each doping and temperature.", "While one sign of carrier conducts, the coefficient depends on how the relaxation time changes with energy, and not on its length. The second set of values has scattering in proportion to the density of states, which in doped crystals missed measurements by more, nearly always falling short, and sometimes had the wrong sign.", "Doping only moves the Fermi level in the static crystal's bands, which is crude at 10²¹ per cm³. Phonon drag and polarons are left out, and whether the crystal can be so doped or so heated isn't calculated.", "The remaining notes are on the crystal's structure and ground state.", "The gap in r²SCAN is typically 20 to 30% too narrow, by our tests."], "caution": "Some of these results are doubtful; see the notes after them.", "structure": {"cell": {"a": 6.299, "b": 6.316, "c": 6.323, "alpha": 99.11, "beta": 99.59, "gamma": 99.35}, "sites": [["Lu", "1a", 0, 0, 0], ["Lu", "1a", 0.0888, 0.5499, 0.2497], ["Lu", "1a", 0.5334, 0.2961, 0.1751], ["Lu", "1a", 0.7014, 0.8251, 0.469], ["Zr", "1a", 0.2505, 0.0791, 0.5487], ["Zr", "1a", 0.3924, 0.6916, 0.8607], ["Zr", "1a", 0.7807, 0.3843, 0.7216], ["O", "1a", 0.0733, 0.5954, 0.9026], ["O", "1a", 0.2138, 0.256, 0.2942], ["O", "1a", 0.3155, 0.7618, 0.544], ["O", "1a", 0.3358, 0.0069, 0.9359], ["O", "1a", 0.4482, 0.3698, 0.7642], ["O", "1a", 0.4697, 0.6304, 0.1752], ["O", "1a", 0.5707, 0.1211, 0.4586], ["O", "1a", 0.7136, 0.7542, 0.8036], ["O", "1a", 0.817, 0.5025, 0.442], ["O", "1a", 0.8163, 0.2733, 0.0268], ["O", "1a", 0.9744, 0.125, 0.6782], ["O", "1a", 0.9806, 0.8699, 0.2945]], "relaxed_in": "r²SCAN", "starting_structure": "a guess, made by putting other elements into another crystal's structure, and relaxing or resizing it with learned potentials"}, "values": {"net_doping_per_cm3": [1e+18, 1e+19, 1e+20, 1e+21], "seebeck_coefficient_microvolt_per_K": {"300 K": [-689, -491, -297, -120], "600 K": [-765, -567, -369, -174], "900 K": [-807, -609, -411, -214]}, "seebeck_coefficient_with_scattering_by_density_of_states_microvolt_per_K": {"300 K": [-606, -408, -215, -50], "600 K": [-708, -510, -312, -124], "900 K": [-766, -568, -370, -178]}, "seebeck_coefficient_by_axis_microvolt_per_K": {"best conducting": {"300 K": [-673, -475, -281, -119], "600 K": [-760, -562, -364, -173], "900 K": [-801, -602, -404, -206]}, "second": {"300 K": [-730, -532, -335, -128], "600 K": [-773, -575, -375, -172], "900 K": [-808, -610, -411, -215]}, "third": {"300 K": [-672, -474, -278, -105], "600 K": [-763, -564, -367, -178], "900 K": [-819, -621, -423, -231]}}, "conductivity_over_relaxation_time_1e18_per_ohm_m_s": {"300 K": [0.0064, 0.064, 0.62, 4.8], "600 K": [0.0035, 0.034, 0.34, 2.9], "900 K": [0.0023, 0.023, 0.23, 2.1]}, "conductivity_over_relaxation_time_by_axis_1e18_per_ohm_m_s": {"best conducting": {"300 K": [0.0091, 0.091, 0.87, 6.3], "600 K": [0.0045, 0.045, 0.44, 3.8], "900 K": [0.003, 0.03, 0.29, 2.6]}, "second": {"300 K": [0.0056, 0.057, 0.57, 5.3], "600 K": [0.0037, 0.037, 0.37, 3.2], "900 K": [0.0025, 0.025, 0.25, 2.3]}, "third": {"300 K": [0.0044, 0.044, 0.42, 2.8], "600 K": [0.0021, 0.021, 0.21, 1.7], "900 K": [0.0015, 0.015, 0.15, 1.3]}}, "fermi_level_above_the_conduction_band_bottom_eV": {"300 K": [-0.15, -0.08, -0.02, 0.05], "600 K": [-0.36, -0.24, -0.12, 0.01], "900 K": [-0.6, -0.42, -0.24, -0.05]}, "conductivity_mass_in_electron_masses": {"300 K": [4.4, 4.4, 4.6, 5.9], "600 K": [8.2, 8.2, 8.3, 9.7], "900 K": [12, 12, 12, 14]}, "seebeck_mass_in_electron_masses": {"300 K": [4.6, 4.6, 4.6, 4.5], "600 K": [4.1, 4.1, 4.1, 3.8], "900 K": [3.8, 3.8, 3.8, 3.6]}, "highest_power_factor_over_relaxation_time_1e10_W_per_m_K2_s": {"300 K": 7.9, "600 K": 8.9, "900 K": 9.6}, "doping_at_that_power_factor_per_cm3": {"300 K": 5e+20, "600 K": 8e+20, "900 K": 1e+21}, "seebeck_coefficient_at_that_power_factor_microvolt_per_K": {"300 K": -173, "600 K": -196, "900 K": -214}, "gap_of_these_bands_eV": 4.53}, "ground_state": {"method": "r²SCAN", "program": "dft", "energy_above_hull_meV_per_atom": 0, "magnetic_order": "none"}, "notes_on_the_results": {"notes": ["The bands have a gap of 4.53 eV, against a gap of 4.68 eV without spin–orbit coupling.", "Within 0.3 eV of their bottom, the conduction bands have minima at the zone-boundary point k = (−0.5, 0.5, 0.5) (one valley), at the zone-boundary point k = (0.5, 0, 0) (one valley, 0.04 eV higher), at Γ (one valley, 0.19 eV higher) and at Γ (one valley, 0.27 eV higher). Here k is in the reciprocal axes of the conventional cell. Valleys with a barrier of under 15 meV between them count as one.", "The highest power factor is sought among the dopings of 10¹⁷ to 10²¹ per cm³ that give the coefficient the carriers' own sign, and leave the Fermi level within 0.5 eV of the gap. At 900 K it is still rising at one of those limits."]}, "run_times": {"this_property": ["r²SCAN+SOC single point with band energies, 2 runs (19 atoms, 48 k-points): 66 s (bands at 68 k-points) and 87 s (bands at 91 k-points) on 16 vCPUs (AMD EPYC).", "BoltzTraP2, band interpolation and Boltzmann transport (19 atoms, 60 bands, 119 irreducible k-points): 13 s on 4 vCPUs (AMD EPYC).", "BoltzTraP2, band interpolation and search for valleys (19 atoms, 60 bands, 119 irreducible k-points): 3 s on 4 vCPUs (AMD EPYC).", "Together these used 42 vCPU-minutes."]}}